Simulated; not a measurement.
{"material": "amorphous SiO₂/largely crystalline HfO₂ with an oxide layer of 75% Ti and 25% Ga", "family": "dipole layers between amorphous silica and largely crystalline hafnia", "design": {"dopant": "Ga", "codopant": "Ti", "share": 75}, "added_cations_1e14_per_cm2": {"Ga": 1.81, "Ti": 5.44}, "method": "Learned potentials made this structure. NEP89 quenched the two films, and PET-MAD relaxed them, and then, with every mass set to 25 u, melted the middle of the stack at 5000 K, held it at 3200 K for 4.5 ps, cooled it to 1400 K in 9 ps and then to 100 K, and relaxed it. r²SCAN at 500 eV (PAW, Γ point, dipole correction) then relaxed it for up to 12 steps, towards 0.12 eV/Å. Atoms tagged 0 stayed where the potentials put them, and those tagged 2 moved as one body. The undoped stacks' and crystalline oxides' values were calculated beforehand in the DFT code, with the same PAW files. A threshold shift is the vacuum step of a blank, which is the same stack with a layer of HfO₂, less this stack's.", "check_against_measurements": "This method missed its check: for six elements, differences between mean shifts were 0.32 V off, where 0.25 was allowed and predicting no change gives 0.44. That supports a large change's direction, and not its size. The other quantities are unchecked. No measured shift was compared for Ga. Measured with Ti alone, in other stacks: about +0.25 V for 1 nm of its oxide (Maeng et al., Applied Physics Letters 96, 082905, 2010).", "limits": "There is no silicon channel, gate metal or fixed charge, and the layer was put at the interface by hand. The potentials have no explicit long-range electrostatics. PET-MAD's energies favour large dipoles more than r²SCAN's do, so it probably exaggerates differences between layers. The slab's free faces can set its gap. The melt's height is fixed by an assumed volume for each oxide, which the added thickness mostly repeats.", "note": "This is one small glass. Its step scatters from glass to glass by 0.6 to 1.2 V, depending on the layer, so only the mean of many is a prediction. A state's shares are as the DFT code divides it among the atoms, and another division would give other shares.", "zero_of_the_shifts": "The blank only adds HfO₂ to HfO₂, which should shift nothing, yet its vacuum step lies 0.26 ± 0.05 V from that of the stack with no layer, for an unknown cause. So the zero of these shifts is unsure by about that much, and those from the blank were mostly more negative than the measured ones.", "threshold_shift_of_all_cells_V": {"mean": 0.003, "standard_error": 0.065, "cells": 126, "mean_from_the_stack_with_no_layer": 0.259}, "r2SCAN": {"vacuum_step_hafnia_less_silica_eV": -1.068, "slab_gap_eV": 3.341, "highest_filled_state_shares": {"Si": 0.0, "O": 0.95, "Hf": 0.05, "Ga": 0.0, "Ti": 0.0}, "lowest_empty_state_shares": {"Si": 0.01, "O": 0.23, "Hf": 0.01, "Ga": 0.02, "Ti": 0.73}, "threshold_shift_V": -0.558, "largest_force_left_eV_per_angstrom": 0.066, "dopants": {"Ga": {"effective_coordination_number": 4.36, "oxygen_bond_angstrom": 1.868, "share_of_its_oxygens_on_Si": 0.12, "share_of_its_oxygens_on_Hf": 0.62}, "Ti": {"effective_coordination_number": 4.21, "oxygen_bond_angstrom": 1.843, "share_of_its_oxygens_on_Si": 0.44, "share_of_its_oxygens_on_Hf": 0.44}}, "Si_O_Si_bridges": 40, "oxygens_on_one_Si": 16, "O_O_bonds": 0}, "structure_from_the_learned_potentials": {"cell_angstrom": [10.5, 10.5, 29.0], "elements": "Si Si O O Si O O Si O Si Si Si O O O O Si Si O O O O Si O O O O O Si O Si O O O O O Si O Si O Si O O O O O O O O O Si O Si Si Si Si O Si O O O O O Si Si O O O O O O Si O O O O O O Hf O O O O O Hf O O Hf O Hf O O Hf O O O Hf Hf O Hf Hf O O Hf O O O O Hf Hf O Hf Hf Hf O O O O Hf O O O O O O O Hf O Hf Hf O O Hf O O O O Hf Hf Hf O Hf O O O O Ga O O Ti Ga Ti Ti O O Ti O O Ti O O O O Ti O O O", "tags": "10011110111001011101001010100101101010011100011111101000111000010011101011221221211222222111112112122221121222212121111222111111212221212121112211111111111111111111111", "positions_angstrom": [[6.693, 6.029, 13.238], [10.06, 7.42, 6.366], [2.42, 7.739, 7.504], [3.733, 8.166, 9.798], [9.842, 9.308, 13.705], [0.8, 3.188, 9.768], [6.444, 4.566, 10.38], [6.4, 3.985, 6.912], [6.572, 0.445, 11.084], [3.386, 2.237, 13.062], [8.96, 3.29, 16.685], [7.18, 6.887, 6.06], [9.618, 8.591, 7.418], [4.78, 2.01, 12.248], [2.889, 2.609, 8.429], [0.666, 9.16, 9.735], [1.082, 2.288, 11.117], [7.708, 3.85, 9.665], [6.654, 5.325, 5.97], [10.301, 4.842, 12.662], [2.307, 5.9, 5.709], [6.117, 7.909, 5.329], [5.068, 4.955, 11.135], [0.992, 3.598, 6.903], [4.055, 4.163, 10.128], [8.722, 7.001, 5.5], [10.06, 6.813, 10.736], [6.251, 1.048, 8.476], [8.091, 9.01, 7.783], [5.655, 4.894, 12.688], [3.432, 8.661, 8.355], [1.685, 0.829, 10.663], [0.898, 9.517, 14.086], [0.709, 1.144, 8.35], [8.036, 6.082, 12.345], [4.889, 4.062, 7.482], [9.369, 5.575, 11.542], [2.571, 5.163, 8.183], [4.986, 8.916, 5.954], [1.831, 7.682, 11.552], [1.459, 0.018, 9.262], [9.946, 8.936, 12.125], [0.806, 8.001, 5.462], [0.138, 6.085, 7.127], [6.625, 2.439, 6.331], [6.586, 7.805, 16.372], [7.98, 2.226, 9.826], [7.027, 5.757, 14.813], [10.268, 2.107, 12.082], [8.973, 4.55, 10.356], [3.415, 7.708, 11.279], [2.778, 10.134, 8.347], [0.374, 8.184, 11.028], [1.266, 2.675, 8.238], [3.678, 4.028, 8.549], [6.469, 0.862, 6.852], [4.221, 6.327, 11.367], [6.176, 1.209, 12.457], [8.092, 4.655, 16.892], [7.447, 4.266, 8.112], [7.717, 10.283, 6.796], [4.834, 8.659, 7.56], [3.55, 8.438, 5.268], [7.28, 0.734, 9.67], [1.484, 5.181, 6.957], [7.299, 7.582, 7.546], [2.242, 2.881, 12.101], [8.019, 9.808, 9.245], [9.261, 2.866, 15.145], [5.354, 0.035, 5.927], [4.02, 8.878, 12.215], [2.321, 7.546, 5.89], [2.778, 9.669, 18.159], [7.879, 0.995, 20.085], [3.683, 4.399, 23.681], [6.128, 7.894, 23.729], [7.924, 9.69, 18.178], [6.448, 6.142, 21.917], [7.565, 0.894, 22.197], [9.068, 8.284, 14.667], [3.727, 6.138, 21.721], [2.608, 0.87, 20.081], [2.678, 7.85, 20.037], [8.982, 9.641, 21.72], [7.565, 4.393, 22.203], [8.936, 7.894, 23.678], [3.682, 0.894, 23.672], [2.316, 7.891, 22.199], [6.123, 0.889, 23.722], [1.44, 4.49, 18.323], [2.932, 0.907, 13.838], [10.382, 1.071, 19.566], [9.331, 9.64, 19.595], [7.826, 4.351, 19.816], [8.929, 0.896, 23.673], [7.38, 2.217, 12.89], [1.442, 7.911, 18.315], [10.23, 6.141, 23.306], [7.835, 7.908, 20.074], [2.316, 4.393, 22.203], [4.981, 9.64, 23.3], [6.447, 2.644, 21.915], [1.202, 9.642, 21.919], [6.455, 4.12, 18.204], [0.313, 6.181, 18.097], [6.127, 4.389, 23.732], [10.436, 7.898, 19.928], [8.975, 2.647, 21.721], [4.978, 6.14, 23.308], [2.313, 0.894, 22.201], [3.726, 2.65, 21.722], [9.339, 6.261, 19.567], [7.568, 7.891, 22.202], [3.934, 2.56, 19.631], [1.197, 6.141, 21.912], [0.239, 9.581, 18.137], [10.43, 4.394, 19.841], [10.29, 3.191, 17.632], [9.27, 2.75, 19.603], [8.934, 4.399, 23.678], [3.729, 9.639, 21.716], [1.196, 2.642, 21.911], [5.146, 0.814, 20.002], [5.505, 9.615, 18.108], [2.491, 2.634, 18.188], [2.606, 4.415, 20.06], [1.489, 0.744, 18.285], [9.106, 0.263, 13.849], [10.228, 9.641, 23.308], [4.122, 6.116, 19.62], [0.878, 7.89, 23.728], [0.872, 0.894, 23.73], [4.978, 2.642, 23.307], [5.096, 4.3, 19.741], [0.876, 4.39, 23.729], [7.985, 2.35, 17.748], [3.685, 7.892, 23.671], [4.075, 9.566, 19.657], [10.227, 2.642, 23.305], [8.464, 6.86, 15.909], [1.53, 0.826, 16.26], [6.584, 0.759, 18.557], [6.452, 9.64, 21.909], [8.975, 6.144, 21.72], [1.817, 6.278, 13.91], [8.42, 7.065, 17.903], [5.634, 6.234, 16.192], [4.043, 6.229, 15.267], [1.601, 8.191, 16.312], [5.076, 8.993, 13.636], [2.606, 7.38, 15.116], [6.702, 8.072, 18.413], [3.58, 4.421, 15.588], [5.833, 6.151, 18.136], [5.234, 7.857, 19.774], [0.685, 5.009, 14.318], [2.875, 6.074, 18.054], [1.817, 4.38, 16.02], [2.188, 10.238, 15.068], [10.007, 5.734, 15.328], [6.057, 7.528, 13.299], [5.166, 4.327, 16.51], [5.971, 0.065, 13.589], [9.082, 1.983, 13.466], [3.666, 3.417, 14.142], [5.415, 2.374, 18.117], [3.714, 8.938, 14.901]]}, "structure_after_r2SCAN": {"cell_angstrom": [10.5, 10.5, 29.0], "elements": "Si Si O O Si O O Si O Si Si Si O O O O Si Si O O O O Si O O O O O Si O Si O O O O O Si O Si O Si O O O O O O O O O Si O Si Si Si Si O Si O O O O O Si Si O O O O O O Si O O O O O O Hf O O O O O Hf O O Hf O Hf O O Hf O O O Hf Hf O Hf Hf O O Hf O O O O Hf Hf O Hf Hf Hf O O O O Hf O O O O O O O Hf O Hf Hf O O Hf O O O O Hf Hf Hf O Hf O O O O Ga O O Ti Ga Ti Ti O O Ti O O Ti O O O O Ti O O O", "tags": "10011110111001011101001010100101101010011100011111101000111000010011101011221221211222222111112112122221121222212121111222111111212221212121112211111111111111111111111", "positions_angstrom": [[6.865, 6.017, 13.186], [10.06, 7.42, 6.366], [2.42, 7.739, 7.504], [3.789, 8.127, 9.768], [10.006, 9.284, 13.676], [0.861, 3.185, 9.793], [6.51, 4.435, 10.415], [6.4, 3.985, 6.912], [6.66, 0.459, 11.068], [3.528, 2.16, 13.047], [9.327, 3.29, 16.629], [7.18, 6.887, 6.06], [9.618, 8.591, 7.418], [4.904, 2.054, 12.179], [2.889, 2.609, 8.429], [0.689, 9.18, 9.706], [1.171, 2.29, 11.138], [7.776, 3.81, 9.638], [6.654, 5.325, 5.97], [10.587, 4.935, 12.465], [2.307, 5.9, 5.709], [6.117, 7.909, 5.329], [5.145, 4.908, 11.139], [0.992, 3.598, 6.903], [4.105, 4.151, 10.115], [8.722, 7.001, 5.5], [10.096, 6.837, 10.582], [6.251, 1.048, 8.476], [8.091, 9.01, 7.783], [5.764, 4.914, 12.686], [3.432, 8.661, 8.355], [1.746, 0.833, 10.657], [1.036, 9.613, 14.053], [0.709, 1.144, 8.35], [8.198, 6.005, 12.282], [4.889, 4.062, 7.482], [9.51, 5.571, 11.42], [2.571, 5.163, 8.183], [4.986, 8.916, 5.954], [1.888, 7.63, 11.468], [1.477, 0.035, 9.261], [10.066, 8.887, 12.108], [0.806, 8.001, 5.462], [0.138, 6.085, 7.127], [6.625, 2.439, 6.331], [6.935, 7.772, 16.337], [8.081, 2.192, 9.749], [7.264, 5.742, 14.746], [10.362, 2.117, 12.107], [9.06, 4.528, 10.271], [3.479, 7.658, 11.249], [2.778, 10.134, 8.347], [0.441, 8.161, 10.96], [1.266, 2.675, 8.238], [3.678, 4.028, 8.549], [6.469, 0.862, 6.852], [4.303, 6.288, 11.34], [6.286, 1.237, 12.435], [8.469, 4.668, 16.8], [7.447, 4.266, 8.112], [7.717, 10.283, 6.796], [4.834, 8.659, 7.56], [3.55, 8.438, 5.268], [7.324, 0.732, 9.637], [1.484, 5.181, 6.957], [7.299, 7.582, 7.546], [2.336, 2.84, 12.156], [8.036, 9.794, 9.235], [9.506, 2.775, 15.105], [5.354, 0.035, 5.927], [4.103, 8.821, 12.178], [2.321, 7.546, 5.89], [3.186, 9.705, 18.076], [8.33, 1.023, 20.009], [4.152, 4.449, 23.605], [6.597, 7.944, 23.653], [8.334, 9.711, 18.111], [6.917, 6.192, 21.84], [8.034, 0.944, 22.12], [9.345, 8.195, 14.64], [4.196, 6.188, 21.644], [3.056, 0.926, 19.985], [3.122, 7.899, 19.959], [9.45, 9.691, 21.644], [8.034, 4.443, 22.126], [9.404, 7.944, 23.601], [4.15, 0.944, 23.596], [2.785, 7.941, 22.122], [6.592, 0.939, 23.645], [1.841, 4.544, 18.233], [3.178, 0.77, 13.751], [10.831, 1.138, 19.494], [9.746, 9.685, 19.523], [8.27, 4.414, 19.746], [9.398, 0.946, 23.597], [7.496, 2.235, 12.876], [1.837, 7.962, 18.266], [10.698, 6.191, 23.23], [8.289, 7.95, 19.998], [2.785, 4.443, 22.127], [5.45, 9.689, 23.224], [6.916, 2.694, 21.838], [1.67, 9.692, 21.842], [6.851, 4.155, 18.166], [0.715, 6.229, 18.006], [6.596, 4.439, 23.656], [10.871, 7.94, 19.837], [9.444, 2.697, 21.644], [5.447, 6.19, 23.232], [2.782, 0.944, 22.125], [4.195, 2.7, 21.646], [9.753, 6.298, 19.488], [8.037, 7.941, 22.126], [4.355, 2.612, 19.552], [1.666, 6.191, 21.835], [0.651, 9.643, 18.077], [10.873, 4.428, 19.76], [10.68, 3.242, 17.536], [9.705, 2.791, 19.538], [9.402, 4.449, 23.602], [4.198, 9.689, 21.64], [1.665, 2.692, 21.835], [5.587, 0.852, 19.94], [5.911, 9.672, 18.012], [2.933, 2.697, 18.062], [3.048, 4.461, 19.965], [1.913, 0.793, 18.207], [9.152, 0.178, 13.809], [10.697, 9.691, 23.231], [4.545, 6.162, 19.541], [1.347, 7.939, 23.652], [1.341, 0.944, 23.654], [5.447, 2.692, 23.231], [5.53, 4.338, 19.704], [1.345, 4.44, 23.652], [8.387, 2.382, 17.713], [4.154, 7.942, 23.594], [4.506, 9.612, 19.567], [10.696, 2.692, 23.229], [8.779, 6.75, 15.851], [1.893, 0.846, 16.187], [7.0, 0.794, 18.497], [6.921, 9.69, 21.832], [9.444, 6.194, 21.644], [2.118, 6.337, 13.817], [8.808, 7.063, 17.827], [5.932, 6.222, 16.144], [4.347, 6.146, 15.211], [1.923, 8.265, 16.221], [5.246, 8.986, 13.528], [2.932, 7.305, 15.125], [7.111, 8.114, 18.315], [3.903, 4.331, 15.603], [6.198, 6.158, 18.078], [5.678, 7.906, 19.683], [1.012, 5.021, 14.097], [3.282, 6.142, 17.974], [2.154, 4.492, 15.982], [2.412, 10.142, 15.044], [10.309, 5.634, 15.15], [6.272, 7.535, 13.223], [5.521, 4.318, 16.492], [6.081, 0.098, 13.562], [9.18, 1.909, 13.467], [3.826, 3.292, 14.173], [5.829, 2.41, 18.065], [4.004, 8.875, 14.871]]}, "run_times": ["melt and quench of 2 cells with the learned potential PET-MAD, 64 runs (167 atoms): 2,525 to 5,817 s each on 4 vCPUs (AMD EPYC, Intel Xeon).", "r²SCAN relaxation, 128 runs (167 atoms): 104 to 1,191 s each on 16 vCPUs (AMD EPYC, Intel Xeon).", "HSE06 single point, 4 runs (167 atoms): 773 to 1,158 s each on 16 vCPUs (Intel Xeon)."]}